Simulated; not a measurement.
{"formula": "Mn2Pd6Cu", "space_group": "Fmmm", "property": "relaxed structure and formation energy", "method": {"name": "r²SCAN", "program": "dft", "known_error": "On magnetic metals in our tests, it missed measured formation enthalpies by 0.08 eV per atom and volumes by 2% on average. Its competing phases and elements may have used any of our builds. Put on one zero, their energies agreed within 0.13 meV per atom in nine of ten, but about one magnetic run in fifty ended in another state."}, "notes": ["A learned potential took the relaxation's first steps, and DFT finished it. No distortion of lower symmetry was looked for, except any that an order of spins or orbitals brings, so the crystal may be unstable against one.", "The hull is built from a list of measured and predicted phases of these elements, in the same method. Most of those were relaxed by a learned potential and then loosely by DFT, which in a few left the potential's cell as it was.", "In our tests the cohesive energies of 22 transition metals missed by 0.4 eV per atom on average, and a compound carries its elements' errors in proportion.", "The states at the Fermi level are averaged over about 0.1 eV.", "A label such as Pd1 counts that element's sites, in the structure's order.", "The formation energy is relative to antiferromagnetic δ-Mn (lower in r²SCAN than its usual form), fcc Pd (ferromagnetic in r²SCAN, unlike the real metal; the moments lower that metal by about 10 meV per Pd atom) and fcc Cu.", "r²SCAN can give a metal moments that are too large, or that the real one lacks, and can choose the wrong order."], "structure": {"cell": {"a": 3.991, "b": 10.982, "c": 11.864}, "sites": [["Mn", "8i", 0, 0, 0.3369], ["Pd", "8h", 0, 0.3405, 0], ["Pd", "16m", 0, 0.1593, 0.1664], ["Cu", "4a", 0, 0, 0]], "relaxed_in": "r²SCAN", "before_relaxation": {"source": "a calculated one from the Alexandria database", "space_group": "Fmmm", "cell": {"a": 4.007, "b": 11.107, "c": 12.026}, "sites": [["Mn", "8i", 0, 0, 0.3399], ["Pd", "8h", 0, 0.3386, 0], ["Pd", "16m", 0, 0.1579, 0.1675], ["Cu", "4a", 0, 0, 0]]}}, "values": {"formation_energy_eV_per_atom": -0.331, "energy_above_hull_meV_per_atom": 12, "cohesive_energy_eV_per_atom": 4.22, "band_gap_eV": 0.0, "states_at_fermi_level_per_eV_per_atom": 0.43, "unenhanced_sommerfeld_coefficient_mJ_per_K2_per_mol_of_atoms": 1.01, "density_g_per_cm3": 10.37, "volume_Å3_per_atom": 14.45, "magnetic_order": "antiferromagnetic", "kind_of_order_is_decided_in_this_method": true, "net_moment_μB_per_formula_unit": 0.0, "dimensions_of_bonding": 3, "is_polar": false, "nearest_neighbours_Å": {"Mn–Pd": 2.61, "Pd–Cu": 2.64}, "neighbours": {"Mn": "8 Pd (2 at 2.61, 4 at 2.65 and 2 at 2.67 Å), 2 Cu at 2.78 Å and 2 Mn at 2.87 Å [cuboctahedron]", "Pd1": "2 Mn at 2.61 Å, 2 Cu at 2.66 Å and 8 Pd (2 at 2.80, 4 at 2.81 and 2 at 2.82 Å) [cuboctahedron]", "Pd2": "1 Cu at 2.64 Å, 3 Mn (2 at 2.65 and 1 at 2.67 Å) and 8 Pd (1 at 2.80, 5 at 2.81 and 2 at 2.82 Å) [cuboctahedron]", "Cu": "8 Pd (4 at 2.64 and 4 at 2.66 Å) and 4 Mn at 2.78 Å [cuboctahedron]"}, "shortest_distances_of_other_pairs_Å": {"Cu–Cu": 3.99}, "lowest_mixture_of_other_formulas": [{"formula": "MnPd3", "space_group": "I4/mmm", "share_of_atoms": 0.533, "formation_energy_eV_per_atom": -0.364, "structure_is_from": "the Materials Project"}, {"formula": "MnPd6Cu5", "space_group": "P2/m", "share_of_atoms": 0.267, "formation_energy_eV_per_atom": -0.217, "structure_is_from": "OQMD"}, {"formula": "MnPd2", "space_group": "Pnma", "share_of_atoms": 0.2, "formation_energy_eV_per_atom": -0.454, "structure_is_from": "the Materials Project"}], "energy_above_that_mixture_meV_per_atom": 12}, "notes_on_the_results": {"notes": ["Another structure of this formula, one from Alexandria in space group P4_2/mnm, lies 9 meV per atom below the crystal. That structure has a formation energy of −0.340 eV per atom and 14.6 Å³ per atom, and is listed with 18 atoms in its primitive cell. On its own mesh of k-points, that structure's gap is zero in r²SCAN."]}, "run_times": {"relaxation_and_ground_state": ["The learned potential PET-OMat, first guess at the structure, which DFT may not use (9 atoms): 9 s on 4 vCPUs (Intel Xeon).", "r²SCAN single point, 5 runs (9 atoms, spin-polarised): from 11 s (81 k-points) to 36 s (375 k-points, light settings) on 4 vCPUs (AMD EPYC), summing to 1.9 min.", "r²SCAN single point, 10 runs (spin-polarised): from 14 s (18 atoms, 160 k-points, light settings) to 42 s (18 atoms, 180 k-points, light settings) on 16 vCPUs (AMD EPYC), summing to 3.4 min.", "r²SCAN relaxation, 4 runs (9 atoms, spin-polarised): from 13 s (375 k-points, 5 steps) to 89 s (648 k-points, 5 steps) on 16 vCPUs, summing to 2.5 min.", "r²SCAN single point with band energies (9 atoms, 648 k-points, bands at 259 k-points, spin-polarised): 41 s on 16 vCPUs (AMD EPYC).", "Together these used 1.9 vCPU-hours."]}}